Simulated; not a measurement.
{"formula": "LiAgPdCl6", "space_group": "P4_2nm", "property": "relaxed structure and formation energy", "method": {"name": "r²SCAN", "program": "dft", "known_error": "On oxides and halides in our tests, it missed measured formation enthalpies by 0.07 eV per atom and volumes by 1% on average. Its competing phases and elements may have used any of our builds. Put on one zero, their energies agreed within 0.13 meV per atom in nine of ten, but about one magnetic run in fifty ended in another state."}, "notes": ["A learned potential took the relaxation's first steps, and DFT finished it. No distortion of lower symmetry was looked for, except any that an order of spins or orbitals brings, so the crystal may be unstable against one.", "The hull is built from a list of measured and predicted phases of these elements, in the same method. Most of those were relaxed by a learned potential and then loosely by DFT, which in a few left the potential's cell as it was.", "In our tests the cohesive energies of 22 transition metals missed by 0.4 eV per atom on average, and a compound carries its elements' errors in proportion.", "A label such as Cl1 counts that element's sites, in the structure's order.", "The formation energy is relative to bcc Li, fcc Ag, fcc Pd (ferromagnetic in r²SCAN, unlike the real metal; the moments lower that metal by about 10 meV per Pd atom) and Cl₂ molecules.", "Our list of phases has no other structure of this formula, so none was compared.", "r²SCAN puts Cu's and Ag's filled d levels too high, so such a compound's gap is typically 1 to 2 eV too narrow, and can close."], "caution": "Some of these results are doubtful; see the notes after them.", "values": {"formation_energy_eV_per_atom": -0.904, "energy_above_hull_meV_per_atom": 37, "cohesive_energy_eV_per_atom": 2.72, "band_gap_eV": 0.47, "gap_is_direct": false, "least_direct_gap_eV": 0.49, "density_g_per_cm3": 3.59, "volume_Å3_per_atom": 22.27, "magnetic_order": "none", "dimensions_of_bonding": 3, "is_polar": true, "nearest_neighbours_Å": {"Pd–Cl": 2.34, "Li–Cl": 2.52, "Ag–Cl": 2.56}, "neighbours": {"Li": "6 Cl (2 at 2.52, 2 at 2.63 and 2 at 2.65 Å) [LiCl₆ octahedron, angles 78 to 97°]", "Ag": "6 Cl (2 at 2.56 and 4 at 2.66 Å) [AgCl₆ octahedron, angles 75 to 96°]", "Pd": "6 Cl (2 at 2.34, 2 at 2.36 and 2 at 2.37 Å) [PdCl₆ octahedron, angles 85 to 94°]", "Cl1": "1 Pd at 2.34 Å, 1 Li at 2.52 Å and 1 Ag at 2.66 Å", "Cl2": "1 Pd at 2.36 Å, 1 Li at 2.63 Å and 1 Ag at 2.66 Å", "Cl3": "1 Pd at 2.37 Å, 1 Ag at 2.56 Å and 1 Li at 2.65 Å"}, "shortest_distances_of_other_pairs_Å": {"Li–Ag": 3.64, "Li–Pd": 3.69, "Ag–Pd": 3.83}, "lowest_mixture_of_other_formulas": [{"formula": "Ag2PdCl6", "space_group": "Pnnm", "share_of_atoms": 0.5, "formation_energy_eV_per_atom": -0.628, "structure_is_from": "OQMD"}, {"formula": "Li2PdCl6", "space_group": "R-3", "share_of_atoms": 0.5, "formation_energy_eV_per_atom": -1.254, "structure_is_from": "our own calculations"}], "energy_above_that_mixture_meV_per_atom": 37}, "structure": {"cell": {"a": 5.992, "c": 11.166}, "sites": [["Li", "2a", 0, 0, 0], ["Ag", "2a", 0, 0, 0.3263], ["Pd", "2a", 0, 0, 0.6691], ["Cl", "4c", 0.1865, 0.1865, 0.8238], ["Cl", "4c", 0.1905, 0.1905, 0.5153], ["Cl", "4c", 0.2199, 0.2199, 0.1685]], "relaxed_in": "r²SCAN", "before_relaxation": {"source": "a calculated one from the Alexandria database", "space_group": "P4_2nm", "cell": {"a": 6.058, "c": 11.278}, "sites": [["Li", "2a", 0, 0, 0], ["Ag", "2a", 0, 0, 0.3264], ["Pd", "2a", 0, 0, 0.6696], ["Cl", "4c", 0.1849, 0.1849, 0.8248], ["Cl", "4c", 0.1889, 0.1889, 0.5153], ["Cl", "4c", 0.2192, 0.2192, 0.1688]]}}, "notes_on_the_results": {"notes": ["With a gap as narrow as this crystal's, r²SCAN can put the wrong valley lowest, as it does in Ge.", "Through its 6 Cl, Li shares edges with 1 Ag and 1 Pd, and corners with 4 Ag and 4 Pd. Through its 6 Cl, Ag shares edges with 1 Li and 1 Pd, and corners with 4 Li and 4 Pd. Through its 6 Cl, Pd shares edges with 1 Li and 1 Ag, and corners with 4 Li and 4 Ag.", "No moments survive from a start with parallel spins.", "The band gap is indirect, from M to A. At their nearest, the two edges' k-points lie 0.28 Å⁻¹ apart. The least direct gap lies at A."]}, "run_times": {"relaxation_and_ground_state": ["The learned potential PET-MAD, first guess at the structure, which DFT may not use (18 atoms): 10 s on 4 vCPUs (AMD EPYC).", "r²SCAN single point, 3 runs (18 atoms): from 17 s (32 k-points, spin-polarised) to 37 s (100 k-points) on 4 vCPUs (Intel Xeon), summing to 83 s.", "r²SCAN relaxation (18 atoms, 75 k-points, 6 steps): 7 s on 16 vCPUs (AMD EPYC).", "r²SCAN single point with band energies (18 atoms, 64 k-points, bands at 60 k-points): 10 s on 16 vCPUs (AMD EPYC).", "r²SCAN single point with band energies, 5 runs (18 atoms, 64 k-points): from 27 s (bands at 22 k-points) to 36 s (bands at 6 k-points) on 4 vCPUs (Intel Xeon), summing to 2.6 min.", "Together these used 21 vCPU-minutes."]}}